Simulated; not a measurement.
{"material": "amorphous La₅₄Al₄₆ oxynitride with 28% N", "family": "amorphous high-κ oxides", "design": {"base": "Al", "second": "La", "second_percent": 54, "third": null, "third_percent": 0, "fourth": null, "fourth_percent": 0, "nitrogen": 28}, "nominal_atomic_percent": {"Al": 19.86, "La": 23.32, "N": 15.91, "O": 40.91}, "method": "One cell of this glass, which learned potentials quenched from the melt and DFT then relaxed. One cell's values scatter about the glass's. Springs kept the hot anions from pairing. So fast a quench leaves more disorder than a real glass has, and the composition may really crystallise or unmix. VASP then calculated the cells in r²SCAN+rVV10 at one k-point, without spin. A cell counts as relaxed if no force is over 0.15 eV/Å. A learned potential proposes how the ions follow a strain or a field, and directions in which it slides are pinned. That can leave one cell's modulus a fifth too high. The moduli are Voigt's averages, an upper bound. Neighbours are counted within 1.32 times the cation's usual distance to its three nearest anions, and their means are over the cations. The mean bond length averages each kind of bond's median. The formation energy is from the elements' crystals and molecules, whose runs had their own cutoff and k-meshes, with no correction. The electrons' responses are plain r²SCAN's. The spectrum is of independent electrons on a finer mesh, with the empty bands raised by HSE06's shift. Tauc's line is fitted where α is 30,000 to 200,000 per cm, and no gap is given where it ends well below the cells' lowest transitions. The index is at 633 nm, from ε∞ in a finite field, with that spectrum's dispersion.", "check_against_measurements": {"summary": "Against measurements on dense films and bulk glasses of oxides and oxynitrides, this method's mean error, and its root-mean-square error in a change, were: density 1% low and 5% (45 cases); Young's modulus 18% low and 21% (29 cases); index 1% high and 3% (34 cases); dielectric constant κ 3% low and 37% (76 cases); Tauc gap 13% low and 23% (31 cases, and 1 with no value). Over amorphous materials of all sorts, they were 1% high and 2% for 50 bond lengths, and 1% high and 13% for 53 coordination numbers. No formation energy or thermal conductivity was compared.", "properties": {"density": {"bar": "met", "least_change_taken_as_resolved": "12%"}, "Young's modulus": {"bar": "missed, with an error in a change of 21% (23% among films), against a bar of 11% and 64% for predicting no change", "least_change_taken_as_resolved": "26%"}, "refractive index": {"bar": "missed, with an error in a change of 4.1% among films, against a bar of 3.5% and 19% for predicting no change", "least_change_taken_as_resolved": "7%"}, "dielectric constant κ": {"bar": "missed, with an error in a change of 37% (45% among films), against a bar of 15% and 90% for predicting no change", "least_change_taken_as_resolved": "57%"}, "Tauc gap": {"bar": "missed, with an error in a change of 23%, against a bar of 9% and 39% for predicting no change", "least_change_taken_as_resolved": "26%"}, "mean bond length": {"bar": "missed, with an error in a change of 2.7% among films, against a bar of 2% and 22% for predicting no change", "least_change_taken_as_resolved": "4%"}, "mean coordination number": {"bar": "missed, with an error in a change of 13% (15% among films), against a bar of 10% and 69% for predicting no change", "least_change_taken_as_resolved": "17%"}}}, "known_limit": "In the comparison with measurements, five of nine films with much La or Zr had a calculated κ of 1.6 to 1.8 times the measured one, though two of LaLuO₃ had a third too little. So a rise in κ that comes from adding either may not be real.", "atoms_in_the_cell": {"Al": 20, "La": 24, "N": 16, "O": 42}, "density_g_per_cm3": 5.289, "youngs_modulus_gpa": 110.745, "mean_coordination": 5.409, "mean_bond_length_angstrom": 2.275, "formation_energy_ev_per_atom": -2.883, "static_dielectric_constant": 20.221, "refractive_index": 2.128, "tauc_gap_ev": 3.825, "bulk_modulus_gpa": 100.313, "shear_modulus_gpa": 42.077, "electronic_dielectric_constant": 4.329, "hse06_gap_between_levels_at_gamma_ev": 3.59, "failures": [], "structure_from_the_learned_potential": {"cubic_cell_side_angstrom": 11.457, "positions_angstrom": {"Al": [[7.178, 8.225, 3.655], [11.312, 4.092, 5.659], [11.284, 7.274, 9.296], [1.072, 7.368, 6.463], [7.14, 1.84, 2.73], [3.537, 8.866, 5.527], [1.9, 1.96, 1.057], [1.661, 9.838, 8.058], [5.227, 10.966, 3.897], [5.004, 1.546, 0.91], [10.069, 9.246, 4.99], [6.482, 7.103, 0.279], [7.899, 7.997, 9.288], [10.004, 6.63, 4.573], [1.452, 7.982, 0.333], [8.318, 2.365, 8.358], [8.771, 3.436, 5.121], [9.117, 0.981, 0.287], [2.937, 10.99, 10.735], [3.153, 2.39, 9.893]], "La": [[10.729, 0.808, 6.183], [6.049, 4.989, 3.125], [6.994, 9.507, 6.582], [10.855, 2.903, 2.513], [9.94, 10.244, 9.113], [1.626, 6.089, 3.56], [5.865, 0.195, 9.34], [7.061, 10.199, 0.678], [4.005, 8.31, 1.846], [3.274, 0.588, 6.988], [8.899, 5.553, 7.701], [5.115, 6.184, 6.272], [2.013, 4.571, 7.905], [6.002, 2.366, 6.048], [3.458, 4.764, 0.503], [2.954, 2.684, 3.967], [9.525, 7.275, 1.47], [7.914, 3.625, 0.106], [0.128, 1.849, 9.368], [1.89, 10.923, 3.99], [5.633, 4.199, 9.123], [11.352, 4.736, 11.192], [3.928, 8.014, 9.289], [11.416, 10.469, 1.515]], "N": [[3.927, 9.565, 3.843], [11.306, 7.467, 11.151], [8.951, 8.078, 4.076], [7.327, 3.039, 4.098], [1.182, 8.017, 8.212], [0.882, 0.978, 2.241], [2.093, 1.179, 10.808], [0.441, 11.207, 8.225], [3.677, 2.632, 8.151], [4.37, 0.91, 4.762], [9.495, 10.621, 0.228], [1.447, 3.838, 1.382], [9.605, 5.071, 5.485], [3.281, 10.331, 9.023], [6.885, 7.913, 1.874], [10.194, 2.439, 11.275]], "O": [[6.522, 4.578, 7.067], [8.706, 1.541, 1.975], [9.347, 5.016, 1.105], [3.555, 2.054, 1.77], [6.049, 0.372, 2.425], [7.474, 9.728, 9.241], [8.374, 3.906, 9.26], [6.646, 9.867, 4.259], [2.829, 6.987, 11.273], [6.151, 2.832, 1.603], [11.189, 5.524, 8.967], [4.595, 4.23, 4.783], [7.391, 0.997, 11.129], [6.349, 6.887, 4.495], [9.619, 7.834, 8.727], [7.983, 7.256, 10.847], [6.6, 2.133, 8.509], [2.012, 3.826, 10.083], [10.857, 6.187, 3.093], [8.493, 2.608, 6.651], [4.636, 11.363, 0.075], [9.398, 1.029, 8.644], [9.403, 10.138, 6.393], [2.257, 9.876, 6.289], [0.984, 3.926, 4.279], [2.061, 9.702, 0.171], [4.038, 5.791, 8.399], [3.879, 6.01, 2.454], [2.611, 7.345, 5.473], [1.533, 8.096, 2.127], [5.962, 5.419, 0.137], [7.049, 7.205, 7.99], [5.414, 8.39, 11.102], [10.294, 2.612, 4.746], [4.666, 2.625, 10.835], [11.016, 10.412, 4.063], [0.141, 3.101, 7.172], [5.854, 11.387, 7.067], [11.132, 7.839, 5.473], [1.55, 1.149, 5.435], [0.82, 5.619, 6.191], [4.767, 8.52, 6.736]]}}, "structure_relaxed_by_dft": {"cubic_cell_side_angstrom": 11.44, "positions_angstrom": {"Al": [[7.221, 8.226, 3.646], [11.316, 4.083, 5.647], [11.254, 7.265, 9.275], [1.075, 7.364, 6.442], [7.057, 1.872, 2.748], [3.504, 8.898, 5.486], [1.842, 1.831, 1.056], [1.655, 9.829, 8.004], [5.27, 10.966, 3.881], [4.913, 1.429, 0.998], [10.097, 9.236, 4.992], [6.461, 7.066, 0.272], [7.884, 7.998, 9.264], [10.028, 6.632, 4.511], [1.444, 7.961, 0.313], [8.337, 2.393, 8.37], [8.775, 3.462, 5.108], [9.115, 0.981, 0.328], [2.93, 10.938, 10.708], [3.12, 2.364, 9.909]], "La": [[10.787, 0.767, 6.118], [6.1, 5.082, 3.124], [6.968, 9.503, 6.581], [10.827, 2.955, 2.512], [9.932, 10.228, 9.042], [1.674, 6.077, 3.561], [5.876, 0.226, 9.341], [7.068, 10.14, 0.654], [3.997, 8.331, 1.818], [3.308, 0.585, 6.954], [8.844, 5.528, 7.656], [5.087, 6.227, 6.279], [1.997, 4.578, 7.912], [6.026, 2.403, 6.065], [3.464, 4.78, 0.469], [3.045, 2.766, 3.916], [9.514, 7.244, 1.416], [7.835, 3.557, 0.131], [0.124, 1.831, 9.342], [1.997, 11.09, 3.852], [5.591, 4.197, 9.13], [11.315, 4.663, 11.165], [3.908, 8.026, 9.268], [11.277, 10.338, 1.647]], "N": [[3.947, 9.6, 3.816], [11.254, 7.515, 11.12], [9.034, 8.123, 3.941], [7.319, 3.082, 4.097], [1.159, 8.02, 8.185], [0.655, 0.92, 2.142], [2.064, 1.128, 10.768], [0.438, 11.201, 8.162], [3.686, 2.617, 8.177], [4.457, 0.962, 4.749], [9.424, 10.584, 0.299], [1.575, 3.725, 1.421], [9.611, 5.092, 5.444], [3.256, 10.318, 8.977], [6.807, 7.783, 1.919], [10.182, 2.442, 11.256]], "O": [[6.489, 4.609, 7.103], [8.621, 1.668, 1.945], [9.265, 4.988, 1.084], [3.4, 1.523, 1.911], [6.044, 0.349, 2.37], [7.457, 9.728, 9.214], [8.395, 3.928, 9.287], [6.692, 9.869, 4.229], [2.779, 6.935, 11.202], [5.944, 2.83, 1.701], [11.192, 5.506, 8.994], [4.594, 4.313, 4.793], [7.394, 0.993, 11.123], [6.474, 6.92, 4.6], [9.586, 7.794, 8.687], [7.962, 7.356, 10.862], [6.615, 2.171, 8.54], [1.975, 3.793, 10.072], [10.878, 6.115, 3.046], [8.494, 2.712, 6.673], [4.638, 11.285, 0.037], [9.377, 1.022, 8.619], [9.381, 10.087, 6.394], [2.229, 9.905, 6.231], [1.033, 3.906, 4.289], [2.114, 9.652, 0.206], [4.018, 5.79, 8.416], [3.918, 6.004, 2.428], [2.619, 7.35, 5.458], [1.551, 7.997, 2.104], [5.978, 5.381, 0.081], [6.993, 7.217, 7.991], [5.373, 8.336, 11.095], [10.289, 2.623, 4.746], [4.563, 2.599, 10.944], [11.095, 10.45, 4.19], [0.152, 3.101, 7.163], [5.898, 11.417, 7.064], [11.128, 7.816, 5.44], [1.623, 1.225, 5.381], [0.833, 5.613, 6.178], [4.733, 8.571, 6.706]]}}, "run_times": ["melt and quench on the learned potential PET-MAD-S 1.6 (with VASP's single points, to correct its pressure), 6 runs (102 to 104 atoms): 7,485 to 7,653 s each on 4 vCPUs (AMD EPYC).", "r²SCAN+rVV10 relaxation in VASP, 6 runs (102 to 104 atoms): 748 to 1,532 s each on 16 vCPUs (AMD EPYC).", "r²SCAN response to a field in VASP, 4 runs (102 to 104 atoms): 1,927 to 4,958 s each on 16 vCPUs (AMD EPYC, Intel Xeon).", "r²SCAN+rVV10 force constants in VASP, 4 runs (102 to 104 atoms): 921 to 1,756 s each on 16 vCPUs (AMD EPYC).", "r²SCAN+rVV10 elastic constants in VASP, 6 runs (102 to 104 atoms): 1,694 to 3,883 s each on 16 vCPUs (AMD EPYC).", "HSE06 levels in VASP, 4 runs (102 to 104 atoms): 271 to 539 s each on 16 vCPUs (AMD EPYC, Intel Xeon).", "r²SCAN optical spectrum in VASP, 4 runs (102 to 104 atoms): 911 to 1,494 s each on 16 vCPUs (AMD EPYC, Intel Xeon)."]}